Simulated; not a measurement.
{"formula": "Zr2Mo", "space_group": "Cmcm", "property": "optical response and colour of a metal", "method": {"name": "r²SCAN", "program": "dft", "known_error": "In our tests on 21 metals, its reflectance near 633 nm missed the measured one by 4 percentage points in the median, but by 19 to 28 in copper, TiN and AuAl₂, and in an earlier test by 38 in VN."}, "notes": ["The spectrum is that of independent particles, without local fields or spin–orbit coupling. The free electrons' damping isn't calculated, but taken as 0.1 eV. The transitions between bands are smeared by 0.1 eV, and their lifetimes, which would smooth peaks and dips, are left out.", "A reflectance is a flat surface's at normal incidence, and the colour is that of its mirror reflection in daylight. They and ε are means over polarisations. The film is free-standing and has that mean ε, and the sunlight is AM1.5G. The sphere is far smaller than the wavelength, and a value for a range is a mean over photon energy. The dip is the lowest clear local minimum from 390 to 750 nm, and its place is only rough.", "The lowest plasmon is taken as the first energy at which ε₁ rises through zero with an ε₂ under 2, or under 5 if that zero is sharp. The strongest peak of energy loss can lie far higher. Over 8 eV ε₁ often grazes zero, so the plasmon can be many eV wide, and another zero could have counted. Its energy hasn't been tested against measurement."], "values": {"unscreened_plasma_energy_of_free_electrons_eV": 4.75, "least_unscreened_plasma_energy_over_polarisations_eV": 3.75, "polarisation_of_plasmon_and_onset": "along a", "lowest_plasmon_eV": 17.71, "interband_onset_eV": null, "reflectance_percent": {"450 nm": 53, "550 nm": 53, "633 nm": 56, "650 nm": 56}, "permittivity_at_633_nm": {"ε1": -1.5, "ε2": 21}, "dip_in_reflectance": {"wavelength_nm": 410, "reflectance_percent": 51}, "interband_ε2": {"0.5 eV": 102, "0.75 eV": 62, "1 eV": 42, "1.25 eV": 35, "1.5 eV": 26, "2 eV": 20, "3 eV": 18, "5 eV": 11}, "plasmonic_quality_−ε1/ε2_at_633_nm": 0.07, "colour_CIELAB": {"L*": 78, "a*": 0, "b*": 1, "C*": 1}, "sunlight_absorbed_by_an_opaque_piece_percent": 37, "daylight_through_a_10_nm_film_percent": 22, "width_of_hyperbolic_range_eV": 0.0, "absorption_of_a_small_sphere_in_water_um2_per_um3": {"400 to 700 nm": 13, "700 to 1350 nm": 4.5}, "mean_interband_ε2_from_800_to_2500_nm": 49}, "structure": {"cell": {"a": 3.389, "b": 14.311, "c": 5.034}, "sites": [["Zr", "4c", 0, 0.0739, 0.25], ["Zr", "4c", 0, 0.7727, 0.25], ["Mo", "4c", 0, 0.4214, 0.25]], "relaxed_in": "r²SCAN", "starting_structure": "a calculated one from the Open Quantum Materials Database"}, "ground_state": {"method": "r²SCAN", "program": "dft", "energy_above_hull_meV_per_atom": 104, "magnetic_order": "none"}, "notes_on_the_results": {"notes": ["The free electrons' plasma energy is 4.75 eV (5.4 along a, 3.8 along b and 5.0 along c). The plasmon is given for light polarised along a, where the crystal conducts best. That polarisation's ε₁ first rises through zero at 2.24 eV, but with an ε₂ of 17 that is too damped to count as a plasmon. The lowest zero that is sharp, or has little loss, is the plasmon at 17.71 eV.", "For light polarised along a, the ε₂ of the transitions between bands is already over 1 at 0.3 eV, the lowest energy that is looked at, so no onset is given. A clear window, in which it stays under 1 just above the plasmon, is looked for only where the plasmon lies under 5 eV.", "At 633 nm, by axis, ε is −3.3 + 20i along a, 2.6 + 22i along b and −3.8 + 20i along c. Depending on the polarisation, it reflects 57% along a, 53% along b and 57% along c, a contrast of 4 points.", "The absorption of a small sphere of it in water has no strong, clear peak between 0.5 and 5 eV, but rises to 47 μm² per μm³ by 5 eV. The sphere's plasmon needs ε₁ near −3.5 and a small ε₂.", "From 1.83 eV to 3.36 eV, ε₁ is negative for one polarisation and positive for another. But to count as hyperbolic it has to be larger in size than ε₂ in both, and no such range is 0.05 eV wide. Within that stretch it comes nearest at 2.09 eV, where ε is −3.5 + 18i along a, 4.2 + 22i along b and −1.7 + 19i along c."]}, "run_times": {"this_property": ["r²SCAN single point with independent-particle optics (6 atoms, 560 k-points, 280-point k-mesh for the optics, 106 bands, k·p interpolation between the k-points): 2.1 min on 4 vCPUs (Intel Xeon)."]}}